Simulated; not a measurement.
{"material": "NiPdSi", "space_group": "P-62m (189)", "method": "Plane-wave PAW DFT in our DFT code, on a perfect, fully ordered crystal, which may really be disordered, or stable only at another pressure or temperature. The main method, r²SCAN, relaxed it at 0 K within its space group, and searched its primitive cell for a lower electronic or magnetic state. Its Fermi surface is in r²SCAN, PBEsol, LAK (the meta-GGA of Lebeda, Aschebrock and Kümmel), HSE06 and r²SCAN with spin–orbit coupling, all from that structure and any moments, with no further search. Spin–orbit coupling is left out unless it's named. The interpolated bands were cut into sheets at a row of energies, for a thermal mean at 295 K, and Chambers's formula was summed over the electrons' semiclassical orbits on them, without magnetic breakdown. Except in any section on phonons, the scattering isn't calculated. Every state is assumed to have either the same mean free path λ or the same relaxation time, whose size then cancels from the weak-field Hall coefficient.", "definitions": "The Hall tensor R is that of E = (R B) × J, and is negative for electrons. Its mean is a third of its trace. The Hall density is 1/|eR|, from that mean, and counts the carriers only for a single round pocket. ρλ is the resistivity times an equal path, and its mean is that of the mean conductivity. The Hall mobility is the size of the mean R over the mean resistivity, so in an anisotropic metal it mixes directions. It's left out where the anisotropy is extreme, or puts it above the mobility for every choice of axes. The ballistic conductance is per area of the named plane. x lies along a, y in the plane of a and b, and z at right angles to both.", "tests": "Our tests, as shares of a Hall tensor's largest component (or of 0.5e-10 m³/C, if that is more), for assumed scattering: in the main method, finer meshes and sheets moved about 4,000 metals' tensors at 0 K by a median 0.3%, about one in 100 by over 10%, and the worst by 56%. Our own sum over the triangles stands in for the orbits where the usual sheets failed, where ρλ differs over tenfold between directions, or where the tensors at 0 and 295 K lie very far apart. In PBEsol, VASP with BoltzTraP2 repeated 131 cells of up to 8 atoms within a median 2.5% for equal paths and 5% for equal times, though a tenth were over about 20% off, and the worst 73%. The finer settings moved the mean transverse magnetoresistance at 100 T nm by a median 0.3% of itself and up to 20%, where it's over 0.001%. HSE06's k-mesh is twice as coarse as the others', and neither it nor the phonons' meshes were tested.", "lab_check": "Our Hall coefficients missed their lab check, which was fixed beforehand for equal paths. In 15 nonmagnetic compounds at room temperature, two of them silicides and none an aluminide, the main method's differed from the measured ones by a median 59%, with one sign wrong, and 5 of 14 elements' signs were wrong too. For equal times the compounds' differed by 57%, with no sign wrong. With the phonons' own scattering they differed by 39%, with no sign wrong, in the 14 that gave a value. Most of the measurements are of films or were read off figures, and three doubtful ones were left out. Other studies of three of our worst misses, which we looked for only afterwards, differ from those used by up to tenfold and lie nearer to ours, so these figures may overstate our errors up to twofold.", "series": ["Crystals in P-62m with 3 Ni, 3 Pd and 1+2 X in the primitive cell: Hall coefficients"], "doubts": ["Some of these results are doubtful; see the notes after them."], "with_the_phonons'_scattering": "Its phonons weren't calculated, so its stability is unchecked too.", "Hall_coefficient_at_295_K_for_assumed_scattering_1e-10_m3_C": {"r²SCAN": {"equal_mean_free_paths": {"field along a": 7.85, "field along c": -6.77, "mean": 2.97}, "equal_relaxation_times": {"field along a": 3.21, "field along c": -9.89, "mean": -1.16}}, "PBEsol": {"equal_mean_free_paths": {"field along a": 7.76, "field along c": -6.54, "mean": 2.99}, "equal_relaxation_times": {"field along a": 3.06, "field along c": -9.85, "mean": -1.24}}, "LAK": {"equal_mean_free_paths": {"field along a": 8.1, "field along c": -7.3, "mean": 2.97}, "equal_relaxation_times": {"field along a": 3.41, "field along c": -10.3, "mean": -1.18}}, "HSE06": {"equal_mean_free_paths": {"field along a": 6.81, "field along c": -7.45, "mean": 2.06}, "equal_relaxation_times": {"field along a": 2.33, "field along c": -10.2, "mean": -1.86}}, "r²SCAN with spin–orbit coupling": {"equal_mean_free_paths": {"field along a": 7.96, "field along c": -7.12, "mean": 2.94}, "equal_relaxation_times": {"field along a": 3.36, "field along c": -10.2, "mean": -1.15}}}, "its_mean_for_equal_paths": {"sign": "All 5 methods with a value have it positive, though they share that assumption.", "range_across_methods_1e-10_m3_C": 0.93, "as_percent_of_their_mean_size": 33.0, "equal_times_give_the_opposite_sign_in": ["r²SCAN", "PBEsol", "LAK", "HSE06", "r²SCAN with spin–orbit coupling"]}, "by_band_in_r²SCAN_for_equal_paths": {"about": "The bands near the Fermi level, upwards in energy, but for those with next to no part. Two that a screw axis sticks together on a face of the zone count as one.", "bands": [{"percent_of_the_conductivity": 13.6, "part_of_the_mean_Hall_coefficient_1e-10_m3_C": 3.45}, {"percent_of_the_conductivity": 47.8, "part_of_the_mean_Hall_coefficient_1e-10_m3_C": 3.81}, {"percent_of_the_conductivity": 24.0, "part_of_the_mean_Hall_coefficient_1e-10_m3_C": -2.29}, {"percent_of_the_conductivity": 14.6, "part_of_the_mean_Hall_coefficient_1e-10_m3_C": -2.0}]}, "magnetoresistance": {"about": "The rise of the resistivity in a field, in % and to no finer than 0.001, for equal paths. It depends only on the field times the path. A mean is over fields and currents along x, y and z. These values have no lab check.", "transverse_mean": {"r²SCAN": {"100 T nm": 1.3, "1000 T nm": 47.0}, "PBEsol": {"100 T nm": 1.3, "1000 T nm": 47.0}, "LAK": {"100 T nm": 1.3, "1000 T nm": 47.0}, "HSE06": {"100 T nm": 1.3, "1000 T nm": 49.0}, "r²SCAN with spin–orbit coupling": {"100 T nm": 1.3, "1000 T nm": 47.0}}, "longitudinal_mean": {"r²SCAN": {"100 T nm": 0.42, "1000 T nm": 11.0}, "PBEsol": {"100 T nm": 0.43, "1000 T nm": 11.0}, "LAK": {"100 T nm": 0.41, "1000 T nm": 11.0}, "HSE06": {"100 T nm": 0.4, "1000 T nm": 11.0}, "r²SCAN with spin–orbit coupling": {"100 T nm": 0.41, "1000 T nm": 11.0}}, "in_r²SCAN_at_100_T_nm": {"field along x": {"current along x": 0.56, "current along y": 1.3, "current along z": 1.7}, "field along y": {"current along x": 1.3, "current along y": 0.55, "current along z": 1.7}, "field along z": {"current along x": 0.98, "current along y": 0.98, "current along z": 0.16}}}, "Fermi_surface": {"r²SCAN": {"rho_lambda_1e-16_ohm_m2": {"along a": 21.5, "along c": 15.8, "mean": 19.2}, "mean_speed_1e5_m_s": 5.53, "ballistic_conductance_1e15_S_m2": {"(0001)": 0.448, "(10-10)": 0.359, "(11-20)": 0.366, "(10-11)": 0.416}}, "PBEsol": {"rho_lambda_1e-16_ohm_m2": {"along a": 21.4, "along c": 15.7, "mean": 19.1}, "mean_speed_1e5_m_s": 5.29, "ballistic_conductance_1e15_S_m2": {"(0001)": 0.452, "(10-10)": 0.361, "(11-20)": 0.369, "(10-11)": 0.419}}, "LAK": {"rho_lambda_1e-16_ohm_m2": {"along a": 21.9, "along c": 16.1, "mean": 19.6}, "mean_speed_1e5_m_s": 5.45, "ballistic_conductance_1e15_S_m2": {"(0001)": 0.44, "(10-10)": 0.353, "(11-20)": 0.36, "(10-11)": 0.409}}, "HSE06": {"rho_lambda_1e-16_ohm_m2": {"along a": 22.4, "along c": 14.8, "mean": 19.1}, "mean_speed_1e5_m_s": 7.12, "ballistic_conductance_1e15_S_m2": {"(0001)": 0.468, "(10-10)": 0.351, "(11-20)": 0.36, "(10-11)": 0.43}}, "r²SCAN with spin–orbit coupling": {"rho_lambda_1e-16_ohm_m2": {"along a": 21.7, "along c": 15.9, "mean": 19.4}, "mean_speed_1e5_m_s": 5.48, "ballistic_conductance_1e15_S_m2": {"(0001)": 0.444, "(10-10)": 0.356, "(11-20)": 0.363, "(10-11)": 0.413}}}, "at_0_K": {"Hall_coefficient_1e-10_m3_C": {"r²SCAN": {"equal_mean_free_paths": {"field along a": 7.75, "field along c": -7.03, "mean": 2.82}, "equal_relaxation_times": {"field along a": 3.33, "field along c": -9.94, "mean": -1.09}}}, "largest_change_of_a_component_with_finer_meshes_and_sheets_in_r²SCAN": {"equal_mean_free_paths": {"1e-10_m3_C": 0.006, "percent_of_the_largest_component": 0.1}, "equal_relaxation_times": {"1e-10_m3_C": 0.006, "percent_of_the_largest_component": 0.1}}}, "copper_calculated_likewise": {"Hall_coefficient_at_295_K_1e-10_m3_C": {"with_the_phonons'_scattering": {"r²SCAN": -0.399, "PBEsol": -0.389, "RPBE": -0.477}, "equal_mean_free_paths": {"r²SCAN": -0.357, "PBEsol": -0.358, "LAK": -0.35, "HSE06": -0.375}, "equal_relaxation_times": {"r²SCAN": -0.452, "PBEsol": -0.453, "LAK": -0.444, "HSE06": -0.472}}, "transverse_magnetoresistance_at_100_T_nm_percent": {"r²SCAN": 0.027, "PBEsol": 0.027, "LAK": 0.027, "HSE06": 0.028}}, "structure_in_r²SCAN": {"conventional_cell": {"lengths_A": [6.0751, 6.0751, 3.5014], "angles_deg": [90.0, 90.0, 120.0]}, "primitive_vectors_A": [[6.0751, 0.0, 0.0], [-3.0375, 5.2612, 0.0], [0.0, 0.0, 3.5014]], "fractional_sites": [["Ni", 0.2524, 0.0, 0.0], ["Ni", 0.0, 0.2524, 0.0], ["Ni", 0.7476, 0.7476, 0.0], ["Pd", 0.599, 0.0, 0.5], ["Pd", 0.0, 0.599, 0.5], ["Pd", 0.401, 0.401, 0.5], ["Si", 0.0, 0.0, 0.5], ["Si", 0.3333, 0.6667, 0.0], ["Si", 0.6667, 0.3333, 0.0]]}, "notes_on_the_results": {"doubts": ["The mean Hall coefficient's sign depends on the scattering: r²SCAN's for equal paths is the opposite of that for equal times, and so may be wrong."]}, "run_times": ["r²SCAN relaxation of the crystal, with a search for lower electronic states, in our DFT code (9 atoms): 373 s on 32 vCPUs (Intel Xeon).", "r²SCAN Fermi sheets at 295 K, with their orbits in a magnetic field, in our DFT code (9 atoms): 122 s on 16 vCPUs (AMD EPYC).", "r²SCAN Fermi sheets at 0 K, with their orbits in a magnetic field, in our DFT code, 2 runs (9 atoms): 32 to 34 s each on 16 vCPUs (AMD EPYC, AMD EPYC 9755).", "PBEsol Fermi sheets at 295 K, with their orbits in a magnetic field, in our DFT code (9 atoms): 84 s on 16 vCPUs (Intel Xeon).", "LAK Fermi sheets at 295 K, with their orbits in a magnetic field, in our DFT code (9 atoms): 146 s on 16 vCPUs (AMD EPYC 9755).", "HSE06 Fermi sheets at 295 K, with their orbits in a magnetic field, in our DFT code (9 atoms): 265 s on 16 vCPUs (AMD EPYC 9755).", "r²SCAN with spin–orbit coupling Fermi sheets at 295 K, with their orbits in a magnetic field, in our DFT code (9 atoms): 185 s on 16 vCPUs (Intel Xeon)."]}